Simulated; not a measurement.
{"formula": "Pd8Sb2Se", "space_group": "C2/m", "property": "electric field gradients and quadrupole couplings", "method": {"name": "r²SCAN", "program": "dft", "known_error": "In our tests on 74 crystals, 83 quadrupole couplings of various elements lay typically 10% from the measured ones, and within 25% four times in five, though small ones can be far off."}, "notes": ["The gradients are for atoms at rest. Vzz is the tensor's principal value of largest size. A coupling is the size of eQVzz/h, for the isotope's tabulated quadrupole moment Q (Stone, IAEA, INDC(NDS)-0833, 2021). A site's number counts its element's sites in the structure's order.", "Spin–orbit coupling is left out, which can move the gradients at and beside Sb. In our tests it moved some heavy elements' by next to nothing, and Bi's in Bi₂Se₃ by over half."], "caution": "Some of these results are doubtful; see the notes after them.", "structure": {"cell": {"a": 14.586, "b": 4.33, "c": 6.24, "beta": 111.24}, "sites": [["Pd", "4i", 0.0952, 0, 0.4347], ["Pd", "4i", 0.1636, 0, 0.9402], ["Pd", "4i", 0.3075, 0, 0.7287], ["Pd", "4i", 0.4787, 0, 0.2169], ["Sb", "4i", 0.3217, 0, 0.322], ["Se", "2a", 0, 0, 0]], "relaxed_in": "r²SCAN", "starting_structure": "a calculated one from the Alexandria database"}, "values": {"sites": {"Pd1": {"Vzz_1e21_V_per_m2": null}, "Pd2": {"Vzz_1e21_V_per_m2": null}, "Pd3": {"Vzz_1e21_V_per_m2": null}, "Pd4": {"Vzz_1e21_V_per_m2": null}, "Sb": {"Vzz_1e21_V_per_m2": 3.5, "asymmetry": 0.33, "Vzz_axis": "at 23° to its shortest bond (to Pd)", "isotope": "121Sb", "quadrupole_coupling_size_MHz": 46.0, "highest_NQR_line_MHz": 13.5}, "Se": {"Vzz_1e21_V_per_m2": -3.39, "asymmetry": 0.98}}}, "ground_state": {"method": "r²SCAN", "program": "dft", "energy_above_hull_meV_per_atom": 58, "magnetic_order": "none"}, "notes_on_the_results": {"notes": ["In 10²¹ V/m², Vzz comes out as −2.74 (asymmetry 0.76) at Pd1, +1.07 (asymmetry 0.69) at Pd2, −2.0 (asymmetry 0.11) at Pd3 and +4.9 (asymmetry 0.02) at Pd4. That isn't given as a value, since it's what is left of large parts that cancel, on which our codes have disagreed.", "At Sb, a coarser mesh of k-points changes the gradient by 7%.", "By Löwdin's projections, Sb's p orbital along the axis of Vzz holds 1.08 electrons, and the two across it 1.11 each on average. These counts move charge from anions to cations, so they compare only between sites with like neighbours, and to about 0.03 electron. In our tests an imbalance of under 0.2 electron followed the gradient poorly.", "At Se, a coarser mesh of k-points may change the gradient by up to a quarter, or by 0.04 × 10²¹ V/m² where it is small.", "Where the asymmetry is near 1, Vzz's sign and axis say little."]}, "run_times": {"this_property": ["r²SCAN single point with electric field gradients, 2 runs (11 atoms): 21 s (512 k-points) and 33 s (1,080 k-points) on 16 vCPUs (Intel Xeon).", "r²SCAN single point (11 atoms, 512 k-points): 26 s on 16 vCPUs (AMD EPYC).", "Together these used 21 vCPU-minutes."]}}